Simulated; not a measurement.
{"formula": "YCo3Sn2", "space_group": "P6/mmm", "property": "magnetocrystalline anisotropy and orbital moments", "method": {"name": "r²SCAN with spin–orbit coupling, in the projected form, by second variation, summed by tetrahedra, without the spins' canting", "program": "dft", "known_error": "On 20 ferromagnetic metals in our tests, given their measured structures and orders, it had the measured easy direction for 16 and the anisotropy constant within a factor of two for 10, but another order can reverse its sign. r²SCAN has no unique form for spins that can tilt. On 60 random magnets with small cells, in the DFT code but with smearing, older PAW data and coarser k-meshes, the spin–orbit part in its multicollinear form, which we trust less, differed from the projected form's by a median of 21%, and had the other sign for 6."}, "notes": ["The anisotropy is for 0 K, and includes the dipolar energy. We haven't tested the orbital moments against measurements.", "The remaining notes are on the crystal's structure and ground state.", "r²SCAN puts the magnetic metals Cr, Fe and Co too low in energy beside many of their compounds, so one that has been made can seem unstable, most of all where that element is among its competing phases.", "r²SCAN can give a metal moments that are too large, or that the real one lacks, and can choose the wrong order."], "values": {"anisotropy_constant_MJ_per_m3": -0.54, "anisotropy_energy_meV_per_magnetic_atom": -0.12, "easy_plane_at_right_angles_to": "c", "direction_is_clear_of_the_k_point_error": true, "orbital_moments_μB": {"spins along c": {"Co": 0.096}, "spins along a": {"Co": 0.079}}}, "structure": {"cell": {"a": 5.498, "c": 4.019}, "sites": [["Y", "1a", 0, 0, 0], ["Co", "3g", 0.5, 0, 0.5], ["Sn", "2c", "1/3", "2/3", 0]], "relaxed_in": "r²SCAN", "starting_structure": "a guess, made by putting other elements into a known structure and scaling its cell"}, "ground_state": {"method": "r²SCAN", "program": "dft", "energy_above_hull_meV_per_atom": 280, "magnetic_order": "antiferromagnetic"}, "notes_on_the_results": {"notes": ["In the calculated order, spins are parallel out to 2.75 Å, and opposed in all of the Co–Co pairs at 4.02 Å and in none at 4.76 Å. The real crystal's pattern can be another.", "Spin–orbit coupling is added to the collinear state by second variation. In r²SCAN the spin moments within atomic spheres are Co ±1.44 μB.", "The spins lie in the plane at right angles to c. Along c they cost 0.118 meV per magnetic atom more, so K = −0.54 MJ/m³, to within about 0.11 from the k-points and how they are summed.", "In meV per magnetic atom, the energy along a less that along c is made of −0.139 from spin–orbit coupling in second variation with smearing, +0.047 from removing the smearing and −0.026 from the dipolar fields between the atoms (without a sample's shape). Half the change in each element's spin–orbit energy is Y −0.005, Co −0.021, Sn −0.102. That splits what two elements cause together equally between them, and would add up to the first part if second order were exact.", "Orbital moments are means over a site's atoms, projected on orthogonalised (Löwdin) atomic orbitals, in second variation, and positive where parallel to the atom's spin.", "The dipolar part is summed over the spin density of the run without spin–orbit coupling. It leaves out each atom's field on itself, taking an atom to be all the points that lie nearest to it. With touching spheres as the atoms, it would be −0.025 meV per magnetic atom, in place of −0.026.", "In its projected form, r²SCAN sees the spin density only along the direction that is being tested, so a tilt of the spins away from that direction has no exchange field. Symmetry lets the spins cant when they lie along some of these directions. The projected form leaves out the energy of that canting, which can exceed the whole anisotropy, and reverse its sign.", "The finest k-mesh has 6,615 points. The directions' energies are summed on it by tetrahedra, which have no smearing but converge more slowly with the k-mesh. The density, the spin and orbital moments and the elements' shares have a Gaussian smearing of 0.1 eV. The PAW data and the cutoff, of 561 eV, are the defaults of the DFT code."]}, "run_times": {"this_property": ["r²SCAN single point (12 atoms, 245 k-points, spin-polarised): 22 s on 4 vCPUs (Intel Xeon).", "NumPy and SciPy, dipolar sum over the spin density: 6 s on 4 vCPUs (Intel Xeon).", "r²SCAN single point with force-theorem magnetic anisotropy, continued from the converged state, 2 runs (12 atoms, 245 k-points, spin-polarised): 2.9 min (1,960-point k-mesh for the non-self-consistent bands) and 5.6 min (6,615-point k-mesh for the non-self-consistent bands) on 4 vCPUs (Intel Xeon).", "Together these used 36 vCPU-minutes."]}}